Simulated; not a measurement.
{"formula": "Sr2RhGa3", "space_group": "P6_3/mmc", "property": "Bader charges", "method": {"name": "r²SCAN, with Bader's analysis of the density", "program": "our DFT code", "known_error": "In our tests on over 100 crystals, our DFT code's and VASP's mean charges of an element differed by 0.01 e in the median, and by about 0.3 e at most, in perchlorates, where our DFT code's match a calculation with all the electrons."}, "notes": ["A Bader charge is not an oxidation state: in a salt it's usually smaller, and in an alloy it also counts how the atoms share the space.", "Our own script averages the atoms' charges, and gives any maximum of the density on a bond between two like atoms of a non-metal or metalloid to those atoms.", "Electrons between the atoms, as in an electride, count as an atom's unless the density has a maximum there."], "structure": {"cell": {"a": 5.787, "c": 8.837}, "sites": [["Sr", "4f", "1/3", "2/3", 0.0505], ["Rh", "2a", 0, 0, 0], ["Ga", "6h", 0.8467, 0.6934, 0.25]], "relaxed_in": "r²SCAN", "starting_structure": "a calculated one from the Alexandria database"}, "values": {"mean_charges_e": {"Sr": 1.27, "Rh": -1.13, "Ga": -0.47}, "mean_basin_volumes_Å3": {"Sr": 18.8, "Rh": 24.2, "Ga": 22.1}}, "ground_state": {"method": "r²SCAN", "program": "our DFT code", "energy_above_hull_meV_per_atom": 79, "magnetic_order": "none"}, "run_times": {"this_property": ["Our DFT code, r²SCAN single point with Bader charges (12 atoms, 486 k-points): 40 s on 4 vCPUs (AMD EPYC)."]}}